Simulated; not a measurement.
{"formula": "Na3CoF7", "space_group": "Cm", "property": "magnetocrystalline anisotropy and orbital moments", "method": {"name": "r²SCAN with spin–orbit coupling, by second variation with a local stand-in for r²SCAN's exchange–correlation kernel in the spins' response", "program": "dft", "known_error": "Our tests hardly cover such a crystal, and so don't give its error."}, "notes": ["These values belong to the calculated collinear order, which may well not be the real one, and another order would have others.", "Orbital moments are means over a site's atoms, within atomic spheres, in second variation, and positive where parallel to the atom's spin.", "None of the insulators with first-row d³ or high-spin d⁵ ions that we set against measurement had a measured anisotropy over 0.3 meV per magnetic atom. Where the calculated one was larger, PBE and r²SCAN have differed by as much as a factor of two or three.", "The finest k-mesh has 800 points, with 86 empty bands and a smearing of 0.05 eV.", "The anisotropy is for 0 K, and includes the dipolar energy. We haven't tested the orbital moments against measurements.", "An element's sites are numbered as they come in the structure.", "The remaining notes are on the crystal's structure and ground state.", "In our tests on five chlorides and bromides, the gap in r²SCAN with a U was up to 1.5 eV too narrow. We have tested no fluoride, whose gap may be several eV too narrow.", "r²SCAN+U can choose the wrong magnetic order, or give one to a crystal that really has none."], "caution": "Some of these results are doubtful; see the notes after them.", "structure": {"cell": {"a": 7.457, "b": 7.377, "c": 5.632, "beta": 115.81}, "sites": [["Na", "2a", 0, 0, 0], ["Na", "4b", 0.01, 0.2735, 0.5345], ["Co", "2a", 0.4995, 0, 0.0276], ["F", "2a", 0.3496, 0, 0.2107], ["F", "2a", 0.6545, 0, 0.8526], ["F", "2a", 0.979, 0, 0.6097], ["F", "4b", 0.1432, 0.3226, 0.2403], ["F", "4b", 0.3537, 0.1726, 0.8086]], "relaxed_in": "r²SCAN+U (U = 2.3 eV on Co)", "starting_structure": "a calculated one from the Open Quantum Materials Database"}, "values": {"anisotropy_constant_MJ_per_m3": 0.46, "anisotropy_energy_meV_per_magnetic_atom": 0.4, "easy_axis": "[4 0 −3]", "hard_axis": "b", "direction_is_clear_of_the_known_error": null, "spin_magnetisation_T": 0.08, "orbital_moments_μB": {"spins along [4 0 −3]": {"Co": 0.002, "F4": 0.002, "F5": 0.002}, "spins along [0.60 0 1]": {"Co": 0.047, "F4": 0.002, "F5": 0.002}}}, "ground_state": {"method": "r²SCAN+U", "program": "dft", "energy_above_hull_meV_per_atom": 61, "magnetic_order": "ferromagnetic", "kind_of_order_is_decided_in_this_method": false}, "notes_on_the_results": {"notes": ["These values may be far off, even in sign, since it is an insulator whose Co has 3 of one spin's d orbitals, and 2 of the other's, over 80% full.", "Spin–orbit coupling is added to the collinear state by second variation. In r²SCAN the spin moments within atomic spheres are Co 0.74, F3 0.07, F4 0.04, F5 0.04 μB. This calculation leaves out the U, so its moments and gap differ from the ground state's. Without spin–orbit coupling, and on a rough k-mesh, the gap is about 0.5 eV.", "The easiest direction comes out as [4 0 −3]. Spins along [0.60 0 1] cost 0.40 meV per magnetic atom more, and along b, the hardest, 0.46. The barrier between the first two is K = 0.46 MJ/m³.", "In meV per magnetic atom, the energy along [0.60 0 1] less that along [4 0 −3] is made of +0.40 from spin–orbit coupling in second variation and +0.00 from the dipolar fields of every atom's moment, an anion's too (without a sample's shape). Half the change in each element's spin–orbit energy is Na +0.00, Co +0.38, F +0.00. That splits what two elements cause together equally between them, and would add up to the first part if second order were exact.", "The anisotropy field 2|K|/M would be 13.9 T and the hardness 9.11, but no field, magnetic hardness or energy product is given as a value where μ₀M is under 0.2 T.", "The DFT code's own check of how the spins respond is poor here, so second variation may be far off a self-consistent result.", "The remaining notes are on the crystal's structure and ground state.", "The magnetic order is undecided, since the lowest states are too close to rank with confidence."]}, "run_times": {"this_property": ["r²SCAN single point with force-theorem magnetic anisotropy (11 atoms, 100 k-points, spin-polarised): 2.0 min on 4 vCPUs (Intel Xeon).", "r²SCAN single point with force-theorem magnetic anisotropy (11 atoms, 100 k-points, 800-point k-mesh for the non-self-consistent bands, spin-polarised): 2.3 min on 16 vCPUs (Intel Xeon).", "pymatgen, Ewald sums of magnetic dipoles: 1 s on 4 vCPUs (Intel Xeon).", "Together these used 45 vCPU-minutes."]}}